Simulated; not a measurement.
{"formula": "CaEuBr4", "space_group": "P2/m", "property": "one free layer's structure and bands, and the energy to peel it off the crystal", "method": {"name": "r²SCAN+rVV10, with HSE06 for the gap that is marked so", "program": "our DFT code", "known_error": "Layers with moments or a Hubbard U are all but untested against measurement, and in our tests of r²SCAN+rVV10 on others its exfoliation energies lay within the wide scatter of measurements for three crystals and 35% under the one measurement for a fourth, the gaps of 11 monolayers were on average a fifth narrower than tunnelling spectra give on a substrate (which itself narrows them), and the ionisation energies of three dichalcogenides were within 0.15 eV of the usual values on a substrate, so that with the narrow gaps their affinities came out 0.4 to 0.6 eV too large, while wide-gap BN's ionisation energy was 1.5 eV too small. Those tests were all without HSE06."}, "notes": ["The layer's values leave out spin–orbit coupling.", "The free layer keeps the order of spins that it has within the crystal, and no other was tried.", "The shortest contact between the crystal's layers is Br–Br.", "The layer was relaxed with about 14 Å of vacuum between its images, keeping its symmetry, and wasn't tested for distortions or unstable vibrations. Its cell is converged to about 0.3% by its stress, with any steps made between relaxations in fixed cells.", "The space group and the ground state are the bulk crystal's, as are the sizes of the errors in the later notes, though their warnings about the method hold for the layer too.", "The remaining notes are on the crystal's structure and ground state.", "r²SCAN can make the volume of a compound of divalent Eu 5% too small.", "r²SCAN puts europium's filled 4f states too high, so the real gap may be much wider than r²SCAN's.", "r²SCAN+rVV10 can choose the wrong magnetic order, or give one to a crystal that really has none."], "caution": "Some of these results are doubtful; see the notes after them.", "values": {"exfoliation_energy_meV_per_Å2": 9.9, "exfoliation_energy_meV_per_atom": 54, "exfoliation_energy_from_a_better_stacking_meV_per_Å2": 10.5, "layer_band_gap_eV": 1.4, "layer_gap_is_direct": null, "layer_least_direct_gap_within_one_spin_eV": 1.4, "layer_least_direct_gap_at": "Γ", "layer_band_gap_hse06_eV": 3.53, "layer_ionisation_energy_eV": 4.11, "layer_electron_affinity_eV": 2.71, "layer_magnetic_order": "ferromagnetic", "layer_net_moment_μB_per_formula_unit": 7.0, "layer_thickness_between_outermost_nuclei_Å": 3.2, "layer_strain_when_freed_percent": 0.0, "layer_spacing_in_the_crystal_Å": 6.23, "shortest_contact_between_layers_Å": 3.9}, "structure": {"free_layer": {"layer_group_in_its_standard_setting": "p2/m11", "cell": {"a": 4.323, "b": 7.524, "gamma": 90.0}, "columns": ["element", "x", "y", "height_Å", "moment_within_its_sphere_μB"], "atoms": [["Ca", 0.0, 0.0, 0.0, 0.0], ["Eu", 0.5, 0.5, 0.0, 6.89], ["Br", 0.0, 0.3214, -1.599, -0.02], ["Br", 0.5, 0.8435, -1.561, -0.01], ["Br", 0.5, 0.1565, 1.561, -0.01], ["Br", 0.0, 0.6786, 1.599, -0.02]], "relaxed_in": "r²SCAN+rVV10"}, "bulk_crystal": {"cell": {"a": 6.229, "b": 4.323, "c": 7.524, "beta": 90.24}, "sites": [["Ca", "1a", 0, 0, 0], ["Eu", "1f", 0, 0.5, 0.5], ["Br", "2m", 0.2568, 0, 0.3227], ["Br", "2n", 0.249, 0.5, 0.8439]], "relaxed_in": "r²SCAN+rVV10", "starting_structure": "a calculated one from the Open Quantum Materials Database"}}, "ground_state": {"method": "r²SCAN+rVV10", "program": "our DFT code", "energy_above_hull_meV_per_atom": 37, "magnetic_order": "ferromagnetic", "kind_of_order_is_decided_in_this_method": false}, "notes_on_the_results": {"notes": ["By an estimate from runs of rigid layers, the crystal would gain 0.5 meV/Å² by sliding its layers to another stacking.", "The layer's gap comes out indirect, with its valence top at Γ and its conduction bottom at S, but by under 0.1 eV, too little for the method to settle.", "In HSE06, by our DFT code, at the same positions and without spin–orbit coupling, the layer's gap is 3.53 eV. With divalent europium this gap depends on the code: VASP's is usually about 0.3 eV narrower than our DFT code's. The crystal's gap in HSE06 is 3.34 eV.", "The remaining notes are on the crystal's structure and ground state.", "The magnetic order is undecided, since the lowest states are too close to rank with confidence.", "The gap depends on the order: in r²SCAN+rVV10 and on the same k-points, another state, with opposed spins and no net moment, has a gap that is 0.09 eV wider."]}, "run_times": {"this_property": ["Our DFT code, r²SCAN+rVV10 single point, 10 runs (6 atoms, spin-polarised): from 9 s to 22 s (both of those: 90 k-points) on 4 vCPUs, summing to 2.4 min.", "Our DFT code, r²SCAN+rVV10 single point (6 atoms, 90 k-points, spin-polarised): 4 s on 16 vCPUs (AMD EPYC).", "Our DFT code, r²SCAN+rVV10 relaxation in a fixed cell, 3 runs (6 atoms, 18 k-points, spin-polarised, cell with vacuum, 4 steps): 10 to 14 s each on 16 vCPUs (Intel Xeon), summing to 37 s.", "Our DFT code, r²SCAN+rVV10 single point with band energies, 2 runs (6 atoms, 18 k-points, spin-polarised, cell with vacuum): 11 s (bands at 45 k-points) and 24 s (bands at 49 k-points) on 16 vCPUs.", "Our DFT code, HSE06 single point with band energies (6 atoms, 18 k-points, bands at 6 k-points, spin-polarised): 18 s on 32 vCPUs (AMD EPYC).", "Our DFT code, HSE06 single point with band energies (6 atoms, 48 k-points, bands at 3 k-points, spin-polarised): 23 s on 16 vCPUs (Intel Xeon).", "Together these used 46 vCPU-minutes."]}}